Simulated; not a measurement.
{"layers_of": "ZrCp", "formula": "ZrC5H5", "series": "Only the coverage changes.", "abbreviations": {"Cp": "cyclopentadienyl, C5H5"}, "face": "D0₂₃-ZrAl₃(110)", "about": "Part of a network of reactions for the thermal atomic layer deposition of ZrAl3 on itself. The slab was cut from the crystal at rev-vdW-DF2's lattice (a = 4.007, c = 17.296 Å), and is 8.6 Å thick, with its lowest 57% of atoms held and Al outermost. In rev-vdW-DF2 it had the lowest surface energy of 26 endings of 5 low-index faces that aren't polar, each in its smallest cell, at chemical potentials midway between those of the film's equilibria with its two neighbouring solids. In rev-vdW-DF2's tests of this slab with Cl, CO and an adatom, a finer k-mesh than the energies' moved an energy of adsorption by up to 0.03 eV (1.9%), a wider cell (where the site was the same) by 0.01 eV (0.7%), and more held layers by 0.05 eV (3.6%), where the percentages are of those energies' mean size. The film is taken to be this form of the crystal, though it may grow in another, or be amorphous.", "method": "Plane-wave PAW DFT in our DFT code. rev-vdW-DF2 made the structures and vibrations, from starts that learned potentials proposed, and r²SCAN+rVV10, optB88-vdW and RPBE are single points on those structures. optB88-vdW is close kin to rev-vdW-DF2, so their agreement shows little. RPBE has no dispersion, so it binds large fragments too weakly, to the slab and to each other. A star marks what is adsorbed. Energies are electronic, with no zero-point energy unless they say so. PET-MAD ran with D3 dispersion. The slab is Al110Zr30, with its lowest 80 atoms held, in a cell of 2.45 nm² by 27.5 Å, with a dipole correction. Its k-mesh is 2×2 shifted for structures and 2×2 shifted for energies, which are extrapolated from a Gaussian smearing of 0.2 eV. Each energy had a search for lower electronic states. rev-vdW-DF2's also tested for a magnet, and the other methods have spin only where it found one. Each layer is the lowest that was found with every copy whole and touching the slab, and with no atom of the slab over about 1.8 Å from its site. It has to repeat with the cell, so an order that doesn't fit is missed. Copies may not come within bonding distance, of about 1.25 single bonds, except by metal, Si or B atoms, or as bare P. Nothing here tests a layer against breaking up, or against a compound of the film. The cell holds only a few copies, and some counts can't pack evenly in it. So where the binding jumps, and by how much, depends on the cell as well as on the ligand. ", "known_errors": ["Against 9 binding energies of H, O and small molecules on Ru, Rh and Ir, derived from measurements, the mean absolute error was 0.33 eV (29% of the mean size) in rev-vdW-DF2, 0.49 (43%) in r²SCAN+rVV10, 0.33 (29%) in optB88-vdW and 0.29 (25%) in RPBE. In rev-vdW-DF2, all of them were too strong. RPBE's error is mostly that of NH₃ and two alkanes, which it binds too weakly or not at all. In rev-vdW-DF2, 7 differences between them of over 0.2 eV (0.61 on average) were 25% off, and 100% had the right sign. So rev-vdW-DF2 missed our pass mark (0.2 eV and 25%, with differences under 50% off and 85% right in sign). Trends between faces are barely tested. No measured case had a halogen, a precursor or a large ligand, or was on Mo or a compound.", "Against the 7 densest layers seen in vacuum on Ru and Rh, the mean absolute error was 0.10 of a layer (17% of the mean size) in rev-vdW-DF2, 0.14 (23%) in r²SCAN+rVV10, 0.10 (17%) in optB88-vdW and 0.08 (14%) in RPBE. Ours end where one more molecule binds by under 30 kT, partly at assumed temperatures, and Cl's and Br's were 56% and 31% too dense in rev-vdW-DF2, though slow sticking may limit the measured ones. Against 2 measured falls of binding with coverage on Ru, the mean absolute error was 0.18 eV (41% of the mean size) in rev-vdW-DF2, 0.15 (34%) in r²SCAN+rVV10, 0.18 (40%) in optB88-vdW and 0.07 (16%) in RPBE. So rev-vdW-DF2 met our pass mark (20% in the layers, and 0.2 eV and 50% in the falls). No measured case was of a large ligand, or on Mo or a compound.", "For 42 random fragments and faces, a search twice as long from another seed differed by 0.010 eV a copy on average over 216 counts (4% of their mean change with coverage), and 0.24 at worst, where no atom of the slab had moved by over 0.8 Å. Where one had, it was 0.037 eV a copy on average over 69 counts (11% of their mean change with coverage), and 0.23 at worst.", "In 54 random cases with no spin in the narrower cells, VASP's r²SCAN+rVV10 gave the changes in a copy's mean energy with coverage within 0.011 eV of this program's on average (2.4% of their mean size), and 0.05 eV at worst."], "search": "At each count the learned potential PET-MAD began 64 to 96 relaxations, of ordered and random arrangements and of changes to the lowest. Another learned potential also ranked the lowest, with short anneals. DFT relaxed up to 4 of each count, and a lower one may exist.", "reaction": "Zr(solid) + 5 CH4(g) → Zr(Cp)* + 7.5 H2(g)", "how_to_read": "A further copy's energy is the mean for those added since the row before. Structures have z from the clean slab's highest atom, and leave out H. Distances between copies leave out H.", "clean_face_in_rev-vdW-DF2": {"sides_Å": [[16.6, 0.0], [-7.59, 14.76]], "repeats_of_its_smallest_cell": 5, "work_function_eV": 4.21, "highest_atoms_Å": "Zr -1.67 13.57 -1.50; Zr 1.07 1.76 -1.50; Zr 3.16 10.62 -1.50; Zr 8.00 7.67 -1.50; Zr 12.84 4.72 -1.50; Zr 10.68 1.19 -1.50; Zr 5.85 4.14 -1.50; Zr 7.93 13.00 -1.50; Zr -3.83 10.05 -1.50; Zr 1.01 7.10 -1.50; Al 8.26 2.66 -1.15; Al 3.43 5.62 -1.15; Al 5.51 14.47 -1.15; Al 10.35 11.52 -1.15; Al -1.41 8.57 -1.15; Al 0.75 12.10 -1.15; Al 3.50 0.29 -1.14; Al 5.58 9.15 -1.15; Al 10.42 6.20 -1.15; Al -1.34 3.25 -1.15; Al 0.87 9.60 0.00; Al -3.97 12.55 0.00; Al 5.70 6.65 0.00; Al 10.54 3.70 0.00; Al 15.38 0.75 0.00; Al -1.53 11.07 0.00; Al -6.37 14.02 0.00; Al 3.30 8.11 0.00; Al 8.14 5.16 0.00; Al 12.98 2.21 0.00; Al 5.88 1.48 -0.32; Al 1.04 4.43 -0.32; Al 3.13 13.29 -0.33; Al 7.97 10.33 -0.32; Al -3.79 7.38 -0.33; Al 0.71 14.76 -0.32; Al 3.46 2.95 -0.33; Al 5.55 11.81 -0.32; Al 10.39 8.86 -0.32; Al -1.38 5.90 -0.32"}, "layers": [{"copies": 1, "per_nm²": 0.4, "each_further_copy_eV": {"rev-vdW-DF2": 3.46, "r²SCAN+rVV10": 3.96, "optB88-vdW": 3.42, "RPBE": 4.44, "range": "1.02 eV, 27% of their mean size (0.54 eV without RPBE)", "signs": "agree"}, "in_rev-vdW-DF2": {"copies_by_their_bonds": {"Zr to 5 Al": 1}, "bonds_to_the_slab_Å": {"Zr–Al": "2.78 to 2.92"}, "mean_bader_charge_e": 0.65, "work_function_eV": 4.15, "largest_move_of_a_slab_atom_Å": 0.4, "structure_Å": "Zr 5.43 14.34 1.24; C 4.52 13.36 3.37; C 4.22 14.74 3.41; C 5.44 15.47 3.47; C 6.51 14.52 3.46; C 5.94 13.22 3.40"}}, {"copies": 2, "per_nm²": 0.8, "each_further_copy_eV": {"rev-vdW-DF2": 3.44, "r²SCAN+rVV10": 3.93, "optB88-vdW": 3.39, "RPBE": 4.43, "range": "1.04 eV, 27% of their mean size (0.54 eV without RPBE)", "signs": "agree"}, "mean_of_all_copies_eV": {"rev-vdW-DF2": 3.45, "r²SCAN+rVV10": 3.94, "optB88-vdW": 3.41, "RPBE": 4.44}, "in_rev-vdW-DF2": {"copies_by_their_bonds": {"Zr to 5 Al": 2}, "bonds_to_the_slab_Å": {"Zr–Al": "2.78 to 2.91"}, "to_the_nearest_other_copy_Å": "5.16", "mean_bader_charge_e": 0.64, "work_function_eV": 4.11, "largest_move_of_a_slab_atom_Å": 0.41, "structure_Å": "Zr 5.42 14.34 1.25; C 4.22 13.83 3.35; C 4.65 15.18 3.46; C 6.07 15.20 3.53; C 6.52 13.85 3.45; C 5.39 13.00 3.34; Zr 3.59 0.42 1.25; C 3.29 1.66 3.37; C 2.49 0.49 3.47; C 3.36 -0.64 3.52; C 4.69 -0.16 3.44; C 4.66 1.26 3.35"}}, {"copies": 4, "per_nm²": 1.6, "each_further_copy_eV": {"rev-vdW-DF2": 3.47, "r²SCAN+rVV10": 3.97, "optB88-vdW": 3.42, "RPBE": 4.62, "range": "1.20 eV, 31% of their mean size (0.55 eV without RPBE)", "signs": "agree"}, "mean_of_all_copies_eV": {"rev-vdW-DF2": 3.46, "r²SCAN+rVV10": 3.95, "optB88-vdW": 3.41, "RPBE": 4.53}, "in_rev-vdW-DF2": {"copies_by_their_bonds": {"Zr to 5 Al": 4}, "bonds_to_the_slab_Å": {"Zr–Al": "2.78 to 2.92"}, "to_the_nearest_other_copy_Å": "3.71 to 3.84", "mean_bader_charge_e": 0.63, "work_function_eV": 4.08, "largest_move_of_a_slab_atom_Å": 0.41, "structure_Å": "Zr -1.50 8.44 1.25; C -0.59 7.25 3.25; C -2.00 7.10 3.33; C -2.56 8.39 3.52; C -1.50 9.34 3.56; C -0.27 8.63 3.40; Zr 3.38 5.47 1.25; C 2.44 4.84 3.45; C 2.94 6.16 3.60; C 4.36 6.11 3.49; C 4.73 4.76 3.26; C 3.55 3.97 3.23; Zr 10.28 11.40 1.24; C 9.19 10.72 3.37; C 9.43 12.12 3.50; C 10.83 12.33 3.53; C 11.47 11.06 3.41; C 10.46 10.06 3.32; Zr 5.42 14.36 1.24; C 4.36 13.45 3.34; C 4.08 14.84 3.33; C 5.31 15.54 3.44; C 6.36 14.58 3.52; C 5.77 13.28 3.45"}}, {"copies": 5, "per_nm²": 2.0, "each_further_copy_eV": {"rev-vdW-DF2": 3.53, "r²SCAN+rVV10": 4.01, "optB88-vdW": 3.48, "RPBE": 4.89, "range": "1.41 eV, 35% of their mean size (0.53 eV without RPBE)", "signs": "agree"}, "mean_of_all_copies_eV": {"rev-vdW-DF2": 3.47, "r²SCAN+rVV10": 3.96, "optB88-vdW": 3.43, "RPBE": 4.6}, "in_rev-vdW-DF2": {"copies_by_their_bonds": {"Zr to 5 Al": 5}, "bonds_to_the_slab_Å": {"Zr–Al": "2.78 to 2.94"}, "to_the_nearest_other_copy_Å": "3.57 to 3.59", "mean_bader_charge_e": 0.62, "work_function_eV": 4.06, "largest_move_of_a_slab_atom_Å": 0.4, "structure_Å": "Zr 10.28 11.36 1.25; C 9.32 10.21 3.30; C 10.68 10.49 3.59; C 10.85 11.90 3.61; C 9.59 12.50 3.33; C 8.64 11.45 3.13; Zr 8.20 2.51 1.25; C 7.20 3.60 3.24; C 6.57 2.33 3.10; C 7.55 1.32 3.36; C 8.78 1.98 3.66; C 8.57 3.38 3.59; Zr -1.46 8.45 1.25; C -2.49 9.56 3.24; C -2.94 8.20 3.21; C -1.81 7.36 3.46; C -0.68 8.21 3.64; C -1.09 9.55 3.50; Zr 5.47 14.36 1.25; C 3.95 14.33 3.19; C 4.93 13.33 3.47; C 6.17 13.99 3.66; C 5.97 15.39 3.51; C 4.59 15.60 3.21; Zr 3.36 5.47 1.25; C 2.73 6.70 3.30; C 1.77 5.65 3.15; C 2.43 4.41 3.35; C 3.80 4.68 3.61; C 3.99 6.09 3.58"}}, {"copies": 7, "per_nm²": 2.9, "each_further_copy_eV": {"rev-vdW-DF2": 3.86, "r²SCAN+rVV10": 4.39, "optB88-vdW": 3.79, "RPBE": 5.54, "range": "1.75 eV, 40% of their mean size (0.60 eV without RPBE)", "signs": "agree"}, "mean_of_all_copies_eV": {"rev-vdW-DF2": 3.58, "r²SCAN+rVV10": 4.09, "optB88-vdW": 3.53, "RPBE": 4.87}, "in_rev-vdW-DF2": {"copies_by_their_bonds": {"Zr to 5 Al": 5, "Zr to 5 Al and 1 Zr": 1, "Zr to 4 Al and 1 Zr": 1}, "bonds_to_the_slab_Å": {"Zr–Al": "2.78 to 3.18", "Zr–Zr": "3.06 to 3.83"}, "to_the_nearest_other_copy_Å": "3.22 to 3.51", "contacts_of_bonding_length_between_copies": {"Zr–Zr": 1}, "mean_bader_charge_e": 0.56, "work_function_eV": 3.98, "largest_move_of_a_slab_atom_Å": 0.38, "structure_Å": "Zr -1.31 8.58 1.29; C -0.08 7.84 3.34; C -1.45 7.84 3.71; C -1.90 9.19 3.68; C -0.82 10.02 3.31; C 0.32 9.18 3.10; Zr -1.13 3.20 1.32; C -0.67 2.00 3.49; C -1.47 3.15 3.77; C -0.69 4.30 3.49; C 0.59 3.87 3.03; C 0.59 2.45 3.03; Zr 8.06 2.54 1.28; C 8.02 1.19 3.39; C 6.65 1.28 3.00; C 6.26 2.64 3.08; C 7.38 3.40 3.51; C 8.47 2.50 3.71; Zr -6.29 11.53 1.34; C -6.96 11.60 3.74; C -6.60 12.94 3.42; C -5.21 12.97 3.15; C -4.70 11.66 3.30; C -5.78 10.80 3.66; Zr 7.94 8.17 1.52; C 6.77 9.63 3.24; C 5.76 8.81 2.67; C 6.02 7.46 3.04; C 7.20 7.44 3.83; C 7.67 8.78 3.94; Zr 10.46 6.17 1.42; C 11.88 7.00 3.31; C 12.37 5.71 2.98; C 11.38 4.76 3.31; C 10.26 5.46 3.84; C 10.57 6.85 3.84; Zr 5.40 14.34 1.29; C 3.65 13.64 2.93; C 3.99 14.98 3.27; C 5.33 14.98 3.74; C 5.83 13.65 3.68; C 4.79 12.81 3.18"}}, {"copies": 8, "per_nm²": 3.3, "each_further_copy_eV": {"rev-vdW-DF2": 4.67, "r²SCAN+rVV10": 5.21, "optB88-vdW": 4.64, "RPBE": 6.84, "range": "2.20 eV, 41% of their mean size (0.57 eV without RPBE)", "signs": "agree"}, "mean_of_all_copies_eV": {"rev-vdW-DF2": 3.72, "r²SCAN+rVV10": 4.23, "optB88-vdW": 3.67, "RPBE": 5.12}, "in_rev-vdW-DF2": {"copies_by_their_bonds": {"Zr to 5 Al": 6, "Zr to 4 Al and 1 Zr": 2}, "bonds_to_the_slab_Å": {"Zr–Al": "2.78 to 3.15", "Zr–Zr": "3.04 to 3.06"}, "to_the_nearest_other_copy_Å": "3.11 to 3.46", "contacts_of_bonding_length_between_copies": {"Zr–Zr": 2}, "mean_bader_charge_e": 0.52, "work_function_eV": 3.88, "largest_move_of_a_slab_atom_Å": 0.37, "structure_Å": "Zr -1.48 8.67 1.32; C -1.51 10.49 3.06; C -0.41 9.64 3.38; C -0.94 8.38 3.77; C -2.36 8.44 3.68; C -2.71 9.75 3.24; Zr 3.02 15.49 1.47; C 2.55 13.65 3.18; C 3.82 13.42 2.57; C 4.70 14.46 2.96; C 3.98 15.34 3.81; C 2.66 14.83 3.95; Zr 10.46 6.26 1.31; C 11.05 6.37 3.79; C 9.83 5.67 3.66; C 8.86 6.57 3.14; C 9.49 7.83 2.95; C 10.85 7.70 3.34; Zr 5.70 9.37 1.34; C 7.12 10.28 3.18; C 6.57 9.07 3.69; C 5.18 9.26 3.84; C 4.86 10.57 3.43; C 6.06 11.21 3.02; Zr -1.40 3.32 1.39; C -2.74 4.74 2.94; C -3.30 3.44 3.04; C -2.33 2.59 3.64; C -1.18 3.37 3.93; C -1.43 4.70 3.50; Zr 8.09 2.54 1.37; C 7.19 3.54 3.50; C 6.08 3.08 2.76; C 6.15 1.66 2.69; C 7.32 1.24 3.39; C 7.97 2.41 3.89; Zr -6.13 16.62 1.51; C -4.71 14.87 2.71; C -4.64 16.03 3.51; C -5.94 16.28 4.03; C -6.82 15.28 3.56; C -6.06 14.39 2.74; Zr 3.38 5.52 1.37; C 3.34 4.90 3.82; C 3.85 6.23 3.71; C 2.78 7.05 3.22; C 1.65 6.22 3.01; C 1.99 4.90 3.40"}}, {"copies": 9, "per_nm²": 3.7, "each_further_copy_eV": {"rev-vdW-DF2": 4.72, "r²SCAN+rVV10": 5.17, "optB88-vdW": 4.66, "RPBE": 6.81, "range": "2.15 eV, 40% of their mean size (0.51 eV without RPBE)", "signs": "agree"}, "mean_of_all_copies_eV": {"rev-vdW-DF2": 3.83, "r²SCAN+rVV10": 4.33, "optB88-vdW": 3.78, "RPBE": 5.3}, "in_rev-vdW-DF2": {"copies_by_their_bonds": {"Zr to 5 Al": 6, "Zr to 4 Al and 1 Zr": 3}, "bonds_to_the_slab_Å": {"Zr–Al": "2.77 to 3.20", "Zr–Zr": "2.96 to 3.08"}, "to_the_nearest_other_copy_Å": "3.14 to 3.35", "contacts_of_bonding_length_between_copies": {"Zr–Zr": 2}, "mean_bader_charge_e": 0.51, "work_function_eV": 3.81, "largest_move_of_a_slab_atom_Å": 0.37, "structure_Å": "Zr 5.83 3.73 1.53; C 6.69 2.86 3.77; C 5.91 4.00 4.09; C 6.53 5.14 3.53; C 7.71 4.71 2.86; C 7.80 3.28 3.00; Zr 13.29 -0.29 1.39; C 13.50 -0.75 3.87; C 14.79 -0.87 3.30; C 15.19 0.42 2.86; C 14.14 1.33 3.17; C 13.10 0.60 3.79; Zr 3.50 0.27 1.42; C 3.29 -0.96 3.61; C 2.07 -0.26 3.42; C 2.35 1.13 3.49; C 3.73 1.28 3.72; C 4.32 -0.01 3.80; Zr 3.67 10.89 1.55; C 5.43 10.93 3.35; C 4.18 10.97 4.03; C 3.53 9.73 3.83; C 4.38 8.92 3.02; C 5.54 9.67 2.71; Zr 12.91 5.15 1.37; C 10.97 5.79 2.86; C 12.11 5.92 3.69; C 12.71 4.64 3.85; C 11.92 3.69 3.14; C 10.85 4.40 2.53; Zr -1.45 8.47 1.41; C -0.66 9.68 3.53; C -2.04 9.95 3.32; C -2.75 8.73 3.50; C -1.80 7.71 3.80; C -0.52 8.32 3.83; Zr 3.19 5.42 1.30; C 2.66 4.52 3.63; C 1.43 4.53 2.92; C 1.11 5.87 2.63; C 2.14 6.70 3.14; C 3.10 5.86 3.77; Zr 10.16 11.26 1.30; C 8.85 10.62 3.44; C 9.22 9.40 2.82; C 10.64 9.33 2.80; C 11.15 10.51 3.42; C 10.03 11.31 3.81; Zr 0.90 12.37 1.38; C 2.07 13.48 3.36; C 1.33 14.51 2.71; C -0.05 14.20 2.84; C -0.16 12.98 3.57; C 1.15 12.54 3.89"}}, {"copies": 10, "per_nm²": 4.1, "each_further_copy_eV": {"rev-vdW-DF2": 5.77, "r²SCAN+rVV10": 6.4, "optB88-vdW": 5.83, "RPBE": 8.19, "range": "2.42 eV, 37% of their mean size (0.63 eV without RPBE)", "signs": "agree"}, "mean_of_all_copies_eV": {"rev-vdW-DF2": 4.02, "r²SCAN+rVV10": 4.54, "optB88-vdW": 3.98, "RPBE": 5.59}, "in_rev-vdW-DF2": {"copies_by_their_bonds": {"Zr to 5 Al": 5, "Zr to 2 Al": 5}, "bonds_to_the_slab_Å": {"Zr–Al": "2.81 to 3.03"}, "to_the_nearest_other_copy_Å": "2.69", "contacts_of_bonding_length_between_copies": {"Zr–Zr": 10, "C–Zr": 10, "H–Zr": 5}, "mean_bader_charge_e": 0.37, "work_function_eV": 2.99, "largest_move_of_a_slab_atom_Å": 0.35, "structure_Å": "Zr 10.35 11.44 1.32; C 8.82 10.60 3.09; C 9.82 9.61 2.98; C 11.06 10.16 3.38; C 10.85 11.52 3.74; C 9.45 11.83 3.49; Zr 5.51 14.39 1.32; C 3.98 13.54 3.09; C 4.98 12.56 2.98; C 6.23 13.12 3.39; C 6.00 14.48 3.75; C 4.61 14.78 3.49; Zr 8.26 2.58 1.32; C 6.73 1.74 3.09; C 7.72 0.75 2.97; C 8.97 1.30 3.38; C 8.76 2.66 3.74; C 7.36 2.98 3.49; Zr 3.43 5.53 1.32; C 1.89 4.69 3.09; C 2.90 3.70 2.98; C 4.14 4.26 3.39; C 3.92 5.63 3.75; C 2.52 5.93 3.49; Zr -1.41 8.48 1.32; C -2.95 7.64 3.09; C -1.95 6.65 2.97; C -0.70 7.21 3.38; C -0.92 8.57 3.74; C -2.31 8.88 3.49; Zr -0.42 -0.64 2.37; C 0.71 1.56 2.52; C 1.71 0.60 2.86; C 1.34 0.02 4.10; C 0.11 0.59 4.51; C -0.27 1.56 3.54; Zr 11.33 2.31 2.37; C 12.47 4.52 2.51; C 13.47 3.56 2.85; C 13.10 2.98 4.09; C 11.87 3.55 4.51; C 11.49 4.52 3.53; Zr 6.50 5.27 2.37; C 7.63 7.47 2.52; C 8.63 6.51 2.85; C 8.27 5.93 4.09; C 7.04 6.49 4.51; C 6.66 7.47 3.55; Zr 1.66 8.22 2.37; C 2.81 10.42 2.50; C 3.80 9.46 2.85; C 3.42 8.89 4.10; C 2.19 9.47 4.51; C 1.82 10.43 3.52; Zr -3.17 11.17 2.37; C -2.05 13.38 2.52; C -1.05 12.42 2.84; C -1.40 11.83 4.08; C -2.63 12.40 4.51; C -3.02 13.37 3.54"}}, {"copies": 11, "per_nm²": 4.5, "each_further_copy_eV": {"rev-vdW-DF2": 7.32, "r²SCAN+rVV10": 8.1, "optB88-vdW": 7.19, "RPBE": 9.1, "range": "1.91 eV, 24% of their mean size (0.91 eV without RPBE)", "signs": "agree"}, "mean_of_all_copies_eV": {"rev-vdW-DF2": 4.32, "r²SCAN+rVV10": 4.86, "optB88-vdW": 4.28, "RPBE": 5.91}, "in_rev-vdW-DF2": {"copies_by_their_bonds": {"Zr to 5 Al": 4, "Zr to 4 Al and 1 Zr": 3, "Zr to 1 Al": 2, "Zr to 2 Al": 1, "Zr to 5 Al and 1 Zr": 1}, "bonds_to_the_slab_Å": {"Zr–Al": "2.74 to 3.48", "Zr–Zr": "3.08 to 3.85"}, "to_the_nearest_other_copy_Å": "2.22 to 3.09", "contacts_of_bonding_length_between_copies": {"C–Zr": 8, "H–Zr": 3, "Zr–Zr": 8}, "mean_bader_charge_e": 0.38, "work_function_eV": 3.39, "largest_move_of_a_slab_atom_Å": 0.44, "structure_Å": "Zr 0.19 0.31 2.44; C 2.48 0.85 3.47; C 1.70 0.29 4.52; C 0.61 1.17 4.77; C 0.73 2.28 3.89; C 1.88 2.07 3.09; Zr -1.45 8.68 1.54; C -2.06 7.89 4.08; C -0.66 7.84 3.90; C -0.21 9.17 3.65; C -1.35 10.02 3.66; C -2.48 9.23 3.94; Zr 7.36 12.92 1.46; C 7.47 13.33 3.98; C 6.86 14.45 3.32; C 5.63 14.00 2.74; C 5.47 12.62 3.05; C 6.62 12.20 3.77; Zr 10.86 5.83 1.52; C 10.00 7.70 2.82; C 11.24 7.40 3.47; C 11.15 6.13 4.04; C 9.87 5.58 3.73; C 9.14 6.59 3.00; Zr 5.04 6.67 3.24; C 6.65 8.58 3.16; C 6.82 8.01 4.45; C 5.65 8.26 5.20; C 4.76 8.99 4.38; C 5.36 9.18 3.11; Zr 0.89 12.24 1.27; C -0.06 13.32 3.32; C 0.75 12.28 3.86; C 2.10 12.53 3.54; C 2.16 13.74 2.79; C 0.82 14.23 2.66; Zr 5.74 3.85 1.55; C 7.41 2.61 2.72; C 7.42 4.02 3.24; C 6.10 4.24 3.89; C 5.45 2.94 3.93; C 6.17 2.00 3.19; Zr 15.04 3.29 1.39; C 13.01 3.09 2.82; C 12.94 4.40 2.23; C 14.04 5.15 2.73; C 14.73 4.37 3.69; C 14.10 3.08 3.74; Zr 3.27 5.56 1.25; C 1.55 6.55 2.45; C 1.58 5.24 2.97; C 2.64 5.14 3.92; C 3.09 6.49 4.29; C 2.63 7.28 3.09; Zr 9.54 3.18 3.40; C 9.24 1.33 5.07; C 8.74 2.48 5.73; C 9.82 3.37 5.93; C 10.99 2.79 5.38; C 10.63 1.51 4.84; Zr 10.25 11.82 1.43; C 11.80 12.40 3.44; C 12.37 11.40 2.62; C 11.53 10.25 2.68; C 10.44 10.55 3.56; C 10.61 11.88 4.00"}}, {"copies": 12, "per_nm²": 4.9, "each_further_copy_eV": {"rev-vdW-DF2": 7.33, "r²SCAN+rVV10": 7.86, "optB88-vdW": 7.35, "RPBE": 10.07, "range": "2.74 eV, 34% of their mean size (0.53 eV without RPBE)", "signs": "agree"}, "mean_of_all_copies_eV": {"rev-vdW-DF2": 4.57, "r²SCAN+rVV10": 5.11, "optB88-vdW": 4.53, "RPBE": 6.26}, "in_rev-vdW-DF2": {"copies_by_their_bonds": {"Zr to 4 Al and 1 Zr": 4, "Zr to 5 Al": 3, "Zr to 2 Al": 2, "Zr to 5 Al and 1 Zr": 1, "Zr to 1 Al": 1, "C to 1 Al; Zr to 5 Al": 1}, "bonds_to_the_slab_Å": {"C–Al": "2.31", "Zr–Al": "2.80 to 3.48", "Zr–Zr": "3.07 to 3.83"}, "to_the_nearest_other_copy_Å": "2.25 to 3.09", "contacts_of_bonding_length_between_copies": {"Zr–Zr": 8, "C–Zr": 12, "H–Zr": 5}, "mean_bader_charge_e": 0.39, "work_function_eV": 3.38, "largest_move_of_a_slab_atom_Å": 0.38, "structure_Å": "Zr 10.16 1.31 1.53; C 9.05 2.67 3.46; C 8.16 2.40 2.33; C 7.31 1.29 2.66; C 7.53 1.02 4.05; C 8.56 1.79 4.52; Zr -5.06 13.78 3.12; C -3.06 14.71 4.27; C -2.99 13.36 4.73; C -3.99 13.19 5.71; C -4.71 14.39 5.83; C -4.11 15.35 4.98; Zr 0.99 6.58 1.65; C -0.16 5.77 3.72; C 1.02 5.00 3.68; C 2.11 5.86 3.95; C 1.61 7.16 4.14; C 0.21 7.12 4.00; Zr -0.35 -0.20 2.44; C 0.54 2.04 2.12; C 1.32 1.33 3.09; C 0.53 1.32 4.31; C -0.69 1.95 4.04; C -0.71 2.37 2.68; Zr 8.50 7.90 1.52; C 9.08 7.73 4.07; C 8.21 6.65 3.80; C 8.88 5.75 2.91; C 10.16 6.38 2.55; C 10.26 7.59 3.32; Zr 5.57 9.17 1.35; C 5.63 8.78 3.89; C 4.40 8.26 3.40; C 3.63 9.35 2.90; C 4.39 10.53 3.06; C 5.62 10.17 3.68; Zr 0.82 11.97 1.28; C -0.47 12.91 3.09; C 0.86 12.99 3.57; C 1.32 11.67 3.77; C 0.27 10.77 3.45; C -0.85 11.55 3.04; Zr 10.83 4.22 3.31; C 10.50 3.91 5.84; C 11.68 3.23 5.44; C 12.61 4.21 4.99; C 11.99 5.49 5.13; C 10.68 5.29 5.64; Zr 10.15 11.48 1.43; C 8.68 10.76 3.24; C 8.45 12.18 3.10; C 9.48 12.91 3.96; C 10.59 11.87 3.84; C 10.00 10.58 3.65; Zr 5.35 14.54 1.47; C 5.41 13.43 3.80; C 4.09 13.84 3.59; C 4.09 15.26 3.43; C 5.43 15.71 3.63; C 6.26 14.57 3.82; Zr -1.53 8.38 1.35; C -3.83 7.90 1.85; C -3.59 9.20 2.41; C -2.82 9.02 3.58; C -2.61 7.63 3.76; C -3.19 6.93 2.70; Zr 6.12 3.44 1.48; C 4.05 3.53 2.85; C 4.34 4.83 2.33; C 5.53 5.30 2.95; C 5.98 4.29 3.84; C 5.07 3.21 3.78"}}], "denser_layers": "With 13 copies PET-MAD's relaxations left no such layer: a copy rose out of contact with the slab (16 starts); a copy broke up (8 starts); two copies came within bonding distance (8 starts). DFT didn't try that count. Beyond 10 in the cell further copies bind over 3.5 eV more weakly than a lone one in rev-vdW-DF2, so those rows are forced packings. A real layer may saturate well before that.", "lower_structures": ["In rev-vdW-DF2, with 11 in the cell, a start in which a copy broke up ended 0.17 eV a cell lower, so that layer is at best metastable."], "whether_the_methods_agree_on_further_copies": {"margin_eV": 0.05, "on_each_member's_sign": {"agree": 10, "disagree": 0}, "on_each_pair's_order": {"agree": 39, "disagree": 1, "too_close_to_tell": 5}}, "run_times": ["a search for a fragment's layers with the learned potential PET-MAD (305 atoms): 9,942 s on 16 vCPUs (AMD EPYC).", "anneals by molecular dynamics, and relaxations with a learned potential, and not DFT, 10 runs (151 to 272 atoms): 34 to 85 s each on one shared H100.", "relaxations with a learned potential, and not DFT, 10 runs (151 to 272 atoms): 1 to 4 s each on one shared H100.", "rev-vdW-DF2 relaxation of a slab in our DFT code, 21 runs (140 to 217 atoms): 65 to 1,559 s each on 16 vCPUs (AMD EPYC, Intel Xeon).", "rev-vdW-DF2 single point on a slab in our DFT code, with a search for lower electronic states, 12 runs (140 to 272 atoms): 54 to 2,241 s each on 16 vCPUs (AMD EPYC, Intel Xeon).", "r²SCAN+rVV10 single point on a slab in our DFT code, with a search for lower electronic states, 11 runs (140 to 272 atoms): 174 to 498 s each on 16 vCPUs (AMD EPYC, Intel Xeon).", "optB88-vdW single point on a slab in our DFT code, with a search for lower electronic states, 11 runs (140 to 272 atoms): 75 to 196 s each on 16 vCPUs (AMD EPYC, Intel Xeon).", "RPBE single point on a slab in our DFT code, with a search for lower electronic states, 11 runs (140 to 272 atoms): 33 to 225 s each on 16 vCPUs (AMD EPYC, Intel Xeon).", "rev-vdW-DF2 relaxation of a slab in our DFT code, 20 runs (228 to 272 atoms): 400 to 2,323 s each on 32 vCPUs (AMD EPYC, Intel Xeon)."]}